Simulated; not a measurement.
{"formula": "Ti4Fe3Pd", "space_group": "P4/mmm", "property": "Bader charges", "method": {"name": "r²SCAN, with Bader's analysis of the density", "program": "our DFT code", "known_error": "In our tests on over 100 crystals, our DFT code's and VASP's mean charges of an element differed by 0.01 e in the median, and by about 0.3 e at most, in perchlorates, where our DFT code's match a calculation with all the electrons."}, "notes": ["Sites are numbered by element in the order of the structure's list, and are given only where an element's atoms differ by 0.05 e or more.", "A Bader charge is not an oxidation state: in a salt it's usually smaller, and in an alloy it also counts how the atoms share the space.", "Our own script averages the atoms' charges, and gives any maximum of the density on a bond between two like atoms of a non-metal or metalloid to those atoms.", "Electrons between the atoms, as in an electride, count as an atom's unless the density has a maximum there.", "The remaining notes are on the crystal's structure and ground state.", "r²SCAN puts the magnetic metals Cr, Fe and Co too low in energy beside many of their compounds, so one that has been made can seem unstable, most of all where that element is among its competing phases.", "r²SCAN can give a metal moments that are too large, or that the real one lacks, and can choose the wrong order."], "values": {"mean_charges_e": {"Ti": 1.26, "Fe": -1.13, "Pd": -1.66}, "charges_of_unlike_sites_e": {"Fe1": -1.26, "Fe2": -0.93, "Fe3": -1.21}, "mean_basin_volumes_Å3": {"Ti": 10.2, "Fe": 16.9, "Pd": 20.9}}, "structure": {"cell": {"a": 4.29, "c": 6.108}, "sites": [["Ti", "4i", 0, 0.5, 0.2385], ["Fe", "1a", 0, 0, 0], ["Fe", "1b", 0, 0, 0.5], ["Fe", "1c", 0.5, 0.5, 0], ["Pd", "1d", 0.5, 0.5, 0.5]], "relaxed_in": "r²SCAN", "starting_structure": "a calculated one from the Alexandria database"}, "ground_state": {"method": "r²SCAN", "program": "our DFT code", "energy_above_hull_meV_per_atom": 27, "magnetic_order": "ferrimagnetic"}, "run_times": {"this_property": ["Our DFT code, r²SCAN single point with Bader charges (8 atoms, 768 k-points, spin-polarised): 2.0 min on 4 vCPUs (Intel Xeon)."]}}